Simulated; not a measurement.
{"formula": "WN", "space_group": "P-6m2", "property": "dilute substitutional solute", "of": {"solute": "Cu"}, "method": {"name": "r²SCAN supercell, relaxed in a fixed cell and corrected for its strain", "program": "dft", "known_error": "In pure non-magnetic metals, plain r²SCAN missed 22 measured heats of solution by 0.13 eV on average and up to 0.5, 32 changes of volume by 0.6 Å³ and up to 3.8, with transition metals' the worst, and 18 bindings with a vacancy by 0.07 eV and up to 0.2, and all three heats at saturation were 0.3 to 0.7 eV too high; no compound was checked."}, "notes": ["One atom of Cu took the place of one of W or N in a supercell of 64 atoms that repeats every 9.5 Å, and the atoms were relaxed in the fixed cell. Each of two unlike sites was calculated.", "No site between the atoms was calculated. Each relaxation kept its starting symmetry, so a lower form with less would have been missed. Zero-point motion and the entropy of vibrations are left out.", "The values leave out spin–orbit coupling.", "The remaining notes are on the crystal's structure and ground state.", "A real form can lie above another if it is made at high pressure or temperature. DFT can also misrank two forms, as r²SCAN puts rutile above anatase, and hcp Co above bcc."], "values": {"replaces": "W", "heat_of_solution_from_its_element_eV": -0.96, "chemical_potential_of_the_replaced_atom_for_that_heat_from_its_element_eV": 0.0, "heat_of_solution_at_saturation_eV": -0.96, "change_of_volume_Å3_per_solute_atom": -1.4}, "structure": {"cell": {"a": 2.852, "c": 2.891}, "sites": [["W", "1a", 0, 0, 0], ["N", "1d", "1/3", "2/3", 0.5]], "relaxed_in": "r²SCAN", "starting_structure": "a calculated one from the Materials Project"}, "ground_state": {"method": "r²SCAN", "program": "dft", "energy_above_hull_meV_per_atom": 326, "magnetic_order": "none"}, "notes_on_the_results": {"notes": ["Its heat of solution on W is −0.96 eV, counted from fcc Cu (space group Fm-3m), so dissolving it gives off heat. By these energies the host can't form from its gas at 1000 K and 1 bar, so that is in the growth that needs the least of it, with a chemical potential, counted from the element at 0 K, of 0.00 eV for W, in equilibrium with elemental W. It would be 1.22 eV on N. None of the compounds of Cu that were calculated would form first in that growth, so the heat at saturation is the same. With little or no cost even then, it may dissolve far beyond the dilute limit, or form a compound that isn't listed. The host lies 313 meV per atom above its competing phases, which set the chemical potentials. Its own atoms' are on average that much higher, and one element's may be several times that, which would shift the heats.", "Relaxing moves the nearest atoms: 6 N by 0.08 Å outwards on average. By the cell's stress and the host's bulk modulus, each atom of Cu would shrink the crystal by 1.4 Å³, or 14% of a mean atom's volume. The Cu has next to no moment.", "The remaining notes are on the crystal's structure and ground state.", "The crystal lies 326 meV per atom above another structure of this formula, one from OQMD in space group Pm-3m."]}, "run_times": {"this_property": ["Choice of a supercell: 3 s on 16 vCPUs (AMD EPYC).", "r²SCAN single point, 3 runs (2 atoms, 6,912 k-points): 20 to 26 s each on 4 vCPUs (AMD EPYC), summing to 67 s.", "r²SCAN single point, 4 runs (64 atoms): from 36 s (3×3×3 k-mesh, spin-polarised) to 2.3 min (6×6×6 k-mesh) on 16 vCPUs (AMD EPYC), summing to 5.4 min.", "r²SCAN relaxation in a fixed cell, 4 runs (64 atoms, 3×3×3 k-mesh): from 32 s to 52 s (both of those: 7 steps) on 16 vCPUs (AMD EPYC), summing to 2.8 min.", "Together these used 2.3 vCPU-hours.", "Its runs, timed or not, include those on the perfect crystal, but not any shared ones behind its elements' energies and its competing phases."]}}